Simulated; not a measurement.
{"formula": "HfZrO4", "space_group": "P-1", "property": "point defect", "of": {"defect": "Gd on Zr's site"}, "method": {"name": "HSE06 supercell at one k-point, with the atoms relaxed from where r²SCAN left them after a search in PBEsol, and corrected for its size, with r²SCAN's changes of energy in a larger supercell of 144 atoms, with the 4f electrons of Gd held in the core, as many as Gd³⁺ has", "program": "VASP 6.6.1, with our DFT code for the band gap and the permittivities, and pydefect 0.10.1 for the correction", "known_error": "This sort of defect wasn't checked systematically, but donors' levels deeper than 0.1 eV were 0.3 eV from measured ones on average, and anion vacancies' 0.5 eV; any level at which the 4f shell of Gd gains or loses an electron is missing, and so is any charge that needs one; it binds localised holes less deeply than our study in r²SCAN, by up to 2 eV in the widest gaps; those tests had no larger supercell and no relaxation in the hybrid."}, "notes": ["Charges from +1 to −1 were calculated, in a supercell of 72 atoms whose images lie 9.5 Å apart. There, at one mean-value k-point, away from Γ, VASP relaxed 25 defect structures with PBEsol, and then, with r²SCAN, the best at each charge that the defect held. A relaxation stops, often at its first step in the second functional, once it is predicted to gain under 4 meV more in the first or 8 meV in the second, and that gain is counted. One that runs out of steps may have up to 50 meV left. The size correction (after Kumagai and Oba) uses a static permittivity of 16 to 21 by axis.", "The 4f electrons of Gd are held in the core, so any band edge, level or trapping that they would bring is left out.", "This Gd has no valence electron left to give once the defect's charge is −1, so at +1 the further holes are on the host's atoms, some of which may have formed a new bond. Only the nearest neighbours are listed, so longer bonds may be left out.", "The remaining notes are on the crystal's structure and ground state.", "The gap in r²SCAN is typically 20 to 30% too narrow, by our tests."], "caution": "Some of these results are doubtful; see the notes after them.", "values": {"host_band_gap_eV": 5.43, "stable_charges": [1, -1], "transition_levels": [{"charges": "+1/-1", "above_valence_band_eV": 0.85, "below_conduction_band_eV": 4.58}]}, "structure": {"cell": {"a": 5.134, "b": 5.204, "c": 5.313, "alpha": 89.89, "beta": 80.57, "gamma": 89.85}, "sites": [["Hf", "2i", 0.223, 0.4588, 0.2084], ["Zr", "2i", 0.2246, 0.0427, 0.7095], ["O", "2i", 0.0505, 0.7553, 0.9783], ["O", "2i", 0.052, 0.7404, 0.4781], ["O", "2i", 0.429, 0.1673, 0.3436], ["O", "2i", 0.4319, 0.3343, 0.8448]], "relaxed_in": "r²SCAN", "starting_structure": "an ordered model of a disordered alloy, made by putting other elements into a structure from the Materials Project or the Crystallography Open Database and relaxing it with the learned potential PET-OMat"}, "ground_state": {"method": "r²SCAN", "program": "our DFT code", "energy_above_hull_meV_per_atom": 0, "magnetic_order": "none"}, "notes_on_the_results": {"notes": ["VASP then relaxed the perfect cell and three of the defect's structures in HSE06, on the same lattice. The perfect cell's atoms moved by up to 0.01 Å, which gained 0.03 eV, and the defect's structures were given the same moves beforehand. The valence-band top is the perfect cell's highest level, moved by r²SCAN's step from its k-point to the true top. The gap of 5.43 eV is HSE06's by our DFT code on r²SCAN's structure, plus the 0.05 eV by which relaxing widened it at the cell's k-point. These values leave out spin–orbit coupling, which hardly changes the ground state's gap.", "With r²SCAN, VASP also relaxed the states that are stable or nearly so in a larger supercell, of 144 atoms whose images lie 12.4 Å apart, and corrected them likewise. That changed their energies by +0.07 eV at +1, −0.02 eV at 0 and −0.02 eV at −1. HSE06 wasn't run in that cell, and its energies at those charges are given the same changes.", "As the Fermi level rises through the gap, the defect's charge goes from +1 to −1. (+1/−1) lies 0.85 eV above the valence-band top and 4.58 eV below the conduction-band bottom. It takes more than one electron at once (negative U), and there the charge 0 lies 0.32 eV higher.", "Counting from the valence-band top, the study from r²SCAN's energies, in HSE06's gap of 5.38 eV on r²SCAN's structure, has (+1/0) unsettled at 0.64 eV; (0/−1) at 0.77 eV. That study's energy at a charge of 0 isn't plain r²SCAN's, whose self-interaction tends to spread a carrier. The trapped hole's energy is taken from its orbital, as calculated in the same structure without that carrier.", "At a charge of −1, it has 7 O at 2.19 to 2.36 Å, where Zr had 7 O at 2.05 to 2.27 Å. At a charge of +1, it has 7 O at 2.19 to 2.34 Å, where Zr had 7 O at 2.05 to 2.27 Å, and one O atom has moved 1.1 Å off its site.", "The defect's own relaxation in HSE06 gained 0.03 eV at +1, 0.02 eV at 0 and 0.00 eV at −1. With self-interaction taken out, the study in r²SCAN traps a hole 0.77 eV from the valence-band top, at a charge of 0. Methods can differ by half an eV or more on such a carrier, even on one structure.", "The following capture's numbers are only for information, and aren't settled, since one of its two states isn't counted as stable. At a charge of 0 the defect can capture an electron from the conduction-band bottom, which frees 4.90 eV. The atoms then move, by 3.0 amu^½ Å in mass-weighted distance, and give 1.24 eV to phonons, so the emission peaks at 3.66 eV. Of that relaxation, 0.35 eV is the correction for the cell's size, mostly for the ions' polarisation beyond it. The motion and its forces are only those within the cell. By the forces that set off that motion, the phonons' mean energy is 49 meV, and so the Huang–Rhys factor is 25. That makes the band 0.58 eV wide at half its height in the cold, and 0.67 eV at 300 K. The two states' parabolas cross 2.7 eV up, which is the classical barrier to capture without light. Any error in HSE06's gap passes into these energies. This capture is at the level (0/−1), 0.53 eV above the valence-band top and 4.90 eV below the conduction-band bottom. That isn't among the levels above, since the state at a charge of 0 misses being stable by 0.32 eV where it comes nearest. In that state, with one unpaired electron and 68% of the atoms' spin on one O, it has 7 O at 2.18 to 2.35 Å, where Zr had 7 O at 2.05 to 2.27 Å.", "HSE06 often makes so wide a gap too narrow, by a few tenths of an eV or, in the widest, by over 2 eV, so levels may lie further from one edge or both than is given, and one just inside the true gap may be missed."]}, "run_times": {"this_property": ["Our DFT code, r²SCAN single point (12 atoms, 72 k-points): 6 s on 4 vCPUs (AMD EPYC).", "Our DFT code, HSE06 single point with band energies (12 atoms, 48 k-points, bands at 5 k-points): 41 s on 16 vCPUs (AMD EPYC).", "Our DFT code, r²SCAN single point with band energies (12 atoms, 160 k-points, bands at 4 k-points): 9 s on 4 vCPUs (AMD EPYC).", "Our DFT code, r²SCAN DFPT Γ-point phonons, permittivity and Born charges with their ground state (12 atoms, 72 k-points, further k-points of its own for the field's response): 25 s on 16 vCPUs (AMD EPYC).", "pydefect, finite-size charge corrections, 40 runs: 2 to 4 s each on 4 vCPUs, summing to 88 s.", "Its runs, timed or not, include those on the perfect crystal, and the semilocal search for the defect's structures."]}}